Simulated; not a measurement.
{"series": "Ions by the loss of iBu from Al(iBu)Clₙ, in the gas", "what_changes": "the number of Cl ligands, n", "about": "These values are gathered from the members' own records, and the series may have further members that aren't given here. A pair of members is compared in the methods that have both. The methods disagree on it if two put it in opposite orders, each by more than any stated margin, and it's otherwise too close to tell if one is within that margin. Signs are counted likewise. A percentage is null where the mean size is within the margin. Agreement between methods doesn't show that they're right.", "quantities": [{"quantity": "the threshold at 0 K of dissociative attachment, with the electron on what is lost, in eV", "methods_and_checks": ["A threshold is the least energy that an electron has to bring for the parts at rest, with no barrier or resonance calculated, and a negative one means that the step gives out energy. Single points in PySCF, in a triple-zeta basis with diffuse functions (quadruple zeta for CCSD(T)), on ωB97X-D3(BJ) structures, with a shared spin–orbit shift and, unless the value is vertical, zero-point energy. A member may never have been made. Each ion has the lowest form that any start reached. Other isomers weren't searched for, and may lie lower. Thresholds of attachment aren't checked against measurements."], "members": [{"member": "e⁻ + Al(iBu) → Al + iBu⁻", "ωB97M-V": 2.8, "PBE0-D3(BJ)": 2.76, "r²SCAN-D4": 2.63, "B2GP-PLYP-D3(BJ)": 2.77, "CCSD(T)": 2.71}, {"member": "e⁻ + Al(iBu)Cl2 → AlCl2 + iBu⁻", "ωB97M-V": 3.45, "PBE0-D3(BJ)": 3.34, "r²SCAN-D4": 3.2, "B2GP-PLYP-D3(BJ)": 3.37, "CCSD(T)": 3.34}], "agreement": {"margin": 0.05, "all methods": {"on_each_member's_sign": {"agree": 2, "disagree": 0}, "on_each_pair's_order": {"agree": 1, "disagree": 0}}, "PBE0-D3(BJ) against ωB97M-V": {"on_each_member's_sign": {"agree": 2, "disagree": 0}, "on_each_pair's_order": {"agree": 1, "disagree": 0}, "mean_difference": -0.075, "mean_absolute_difference_as_percent_of_the_mean_size": 2.4, "mean_absolute_difference_in_changes_between_members_as_percent_of_their_mean_size": 10.8}, "r²SCAN-D4 against ωB97M-V": {"on_each_member's_sign": {"agree": 2, "disagree": 0}, "on_each_pair's_order": {"agree": 1, "disagree": 0}, "mean_difference": -0.21, "mean_absolute_difference_as_percent_of_the_mean_size": 6.7, "mean_absolute_difference_in_changes_between_members_as_percent_of_their_mean_size": 12.3}, "B2GP-PLYP-D3(BJ) against ωB97M-V": {"on_each_member's_sign": {"agree": 2, "disagree": 0}, "on_each_pair's_order": {"agree": 1, "disagree": 0}, "mean_difference": -0.055, "mean_absolute_difference_as_percent_of_the_mean_size": 1.8, "mean_absolute_difference_in_changes_between_members_as_percent_of_their_mean_size": 7.7}, "CCSD(T) against ωB97M-V": {"on_each_member's_sign": {"agree": 2, "disagree": 0}, "on_each_pair's_order": {"agree": 1, "disagree": 0}, "mean_difference": -0.1, "mean_absolute_difference_as_percent_of_the_mean_size": 3.2, "mean_absolute_difference_in_changes_between_members_as_percent_of_their_mean_size": 3.1}}}, {"quantity": "the threshold at 0 K of dissociative ionisation, in eV", "methods_and_checks": ["A threshold is the least energy that an electron has to bring for the parts at rest, with no barrier or resonance calculated, and a negative one means that the step gives out energy. Single points in PySCF, in a triple-zeta basis with diffuse functions (quadruple zeta for CCSD(T)), on ωB97X-D3(BJ) structures, with a shared spin–orbit shift and, unless the value is vertical, zero-point energy. A member may never have been made. Each ion has the lowest form that any start reached. Other isomers weren't searched for, and may lie lower. The check that follows covers only the members that are marked as within it. On 16 measured thresholds of dissociative ionisation (of halomethanes, three hydrides and three carbonyls), ωB97M-V is off by a mean of 0.25 eV (2.1%), which passes the limit of 3% that was set beforehand, as do its trends."], "members": [{"member": "e⁻ + Al(iBu) → Al⁺ + iBu + 2 e⁻", "ωB97M-V": 8.52, "PBE0-D3(BJ)": 8.78, "r²SCAN-D4": 8.7, "B2GP-PLYP-D3(BJ)": 8.64, "CCSD(T)": 8.78}, {"member": "e⁻ + Al(iBu)Cl2 → AlCl2⁺ + iBu + 2 e⁻", "ωB97M-V": 11.25, "PBE0-D3(BJ)": 11.21, "r²SCAN-D4": 11.07, "B2GP-PLYP-D3(BJ)": 11.18, "CCSD(T)": 11.26}], "agreement": {"margin": 0.05, "all methods": {"on_each_member's_sign": {"agree": 2, "disagree": 0}, "on_each_pair's_order": {"agree": 1, "disagree": 0}}, "PBE0-D3(BJ) against ωB97M-V": {"on_each_member's_sign": {"agree": 2, "disagree": 0}, "on_each_pair's_order": {"agree": 1, "disagree": 0}, "mean_difference": 0.11, "mean_absolute_difference_as_percent_of_the_mean_size": 1.5, "mean_absolute_difference_in_changes_between_members_as_percent_of_their_mean_size": 11.0}, "r²SCAN-D4 against ωB97M-V": {"on_each_member's_sign": {"agree": 2, "disagree": 0}, "on_each_pair's_order": {"agree": 1, "disagree": 0}, "mean_difference": 0.0, "mean_absolute_difference_as_percent_of_the_mean_size": 1.8, "mean_absolute_difference_in_changes_between_members_as_percent_of_their_mean_size": 13.2}, "B2GP-PLYP-D3(BJ) against ωB97M-V": {"on_each_member's_sign": {"agree": 2, "disagree": 0}, "on_each_pair's_order": {"agree": 1, "disagree": 0}, "mean_difference": 0.025, "mean_absolute_difference_as_percent_of_the_mean_size": 1.0, "mean_absolute_difference_in_changes_between_members_as_percent_of_their_mean_size": 7.0}, "CCSD(T) against ωB97M-V": {"on_each_member's_sign": {"agree": 2, "disagree": 0}, "on_each_pair's_order": {"agree": 1, "disagree": 0}, "mean_difference": 0.135, "mean_absolute_difference_as_percent_of_the_mean_size": 1.4, "mean_absolute_difference_in_changes_between_members_as_percent_of_their_mean_size": 9.2}}}, {"quantity": "the threshold at 0 K of dissociative attachment, with the electron on what remains, in eV", "methods_and_checks": ["A threshold is the least energy that an electron has to bring for the parts at rest, with no barrier or resonance calculated, and a negative one means that the step gives out energy. Single points in PySCF, in a triple-zeta basis with diffuse functions (quadruple zeta for CCSD(T)), on ωB97X-D3(BJ) structures, with a shared spin–orbit shift and, unless the value is vertical, zero-point energy. A member may never have been made. Each ion has the lowest form that any start reached. Other isomers weren't searched for, and may lie lower. Thresholds of attachment aren't checked against measurements."], "members": [{"member": "e⁻ + Al(iBu) → Al⁻ + iBu", "ωB97M-V": 2.55, "PBE0-D3(BJ)": 2.19, "r²SCAN-D4": 1.95, "B2GP-PLYP-D3(BJ)": 2.45, "CCSD(T)": 2.38}, {"member": "e⁻ + Al(iBu)Cl2 → AlCl2⁻ + iBu", "ωB97M-V": 1.09, "PBE0-D3(BJ)": 1.04, "r²SCAN-D4": 1.03, "B2GP-PLYP-D3(BJ)": 1.12, "CCSD(T)": 1.09}], "agreement": {"margin": 0.05, "all methods": {"on_each_member's_sign": {"agree": 2, "disagree": 0}, "on_each_pair's_order": {"agree": 1, "disagree": 0}}, "PBE0-D3(BJ) against ωB97M-V": {"on_each_member's_sign": {"agree": 2, "disagree": 0}, "on_each_pair's_order": {"agree": 1, "disagree": 0}, "mean_difference": -0.205, "mean_absolute_difference_as_percent_of_the_mean_size": 11.3, "mean_absolute_difference_in_changes_between_members_as_percent_of_their_mean_size": 21.2}, "r²SCAN-D4 against ωB97M-V": {"on_each_member's_sign": {"agree": 2, "disagree": 0}, "on_each_pair's_order": {"agree": 1, "disagree": 0}, "mean_difference": -0.33, "mean_absolute_difference_as_percent_of_the_mean_size": 18.1, "mean_absolute_difference_in_changes_between_members_as_percent_of_their_mean_size": 37.0}, "B2GP-PLYP-D3(BJ) against ωB97M-V": {"on_each_member's_sign": {"agree": 2, "disagree": 0}, "on_each_pair's_order": {"agree": 1, "disagree": 0}, "mean_difference": -0.035, "mean_absolute_difference_as_percent_of_the_mean_size": 3.6, "mean_absolute_difference_in_changes_between_members_as_percent_of_their_mean_size": 8.9}, "CCSD(T) against ωB97M-V": {"on_each_member's_sign": {"agree": 2, "disagree": 0}, "on_each_pair's_order": {"agree": 1, "disagree": 0}, "mean_difference": -0.085, "mean_absolute_difference_as_percent_of_the_mean_size": 4.7, "mean_absolute_difference_in_changes_between_members_as_percent_of_their_mean_size": 11.6}}}]}